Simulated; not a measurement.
{"formula": "V3PN", "space_group": "Cmcm", "property": "vacancy", "of": {"defect": "P vacancy", "charge": 0}, "method": {"name": "r²SCAN supercell, relaxed in a fixed cell", "program": "dft", "known_error": "In 25 pure metals the vacancy's energy was 0.3 eV from the measured one on average and up to 1.1 eV off; no alloy or metallic compound was checked, and of magnetic compounds only two oxides, whose O vacancies were 0.3 and 0.9 eV too high."}, "notes": ["It is in a supercell of 60 atoms that repeats every 9.3 Å.", "In the compound the chemical potential of P is at most its element's, and wherever it is lower, the vacancy costs less by as much."], "values": {"formation_energy_with_its_atom_put_in_its_element_eV": 2.58, "the_same_with_no_atom_moved_eV": 2.98, "element_as": "black P (space group Cmce; measured enthalpies usually start from red P or else from white P, which lies higher)", "change_of_net_moment_muB": 0.0}, "structure": {"cell": {"a": 3.1, "b": 9.652, "c": 7.338}, "sites": [["V", "4c", 0, 0.0661, 0.25], ["V", "8f", 0, 0.3654, 0.0508], ["P", "4c", 0, 0.748, 0.25], ["N", "4a", 0, 0, 0]], "relaxed_in": "r²SCAN", "starting_structure": "a calculated one from the Materials Project"}, "ground_state": {"method": "r²SCAN", "program": "dft", "energy_above_hull_meV_per_atom": 17, "magnetic_order": "none"}, "notes_on_the_results": {"notes": ["Relaxing moves the nearest atoms: 8 V by between 0.15 Å inwards and 0.10 Å outwards.", "A learned potential (PET-OMat) gave DFT its first guess, and found no other low minimum by pushing the atoms around this vacancy."]}, "run_times": {"this_property": ["The learned potential PET-OMat, relaxations of a supercell with a vacancy (59 atoms, 1 defect position): 21 s on 16 vCPUs (Intel Xeon).", "r²SCAN relaxation in a fixed cell, 2 runs (3×3×3 k-mesh): 37 s (59 atoms, 6 steps) and 43 s (60 atoms, 5 steps) on 16 vCPUs (AMD EPYC).", "r²SCAN single point, 5 runs: from 19 s (59 atoms, 3×3×3 k-mesh) to 83 s (59 atoms, 240 k-points) on 16 vCPUs (AMD EPYC), summing to 4.5 min.", "r²SCAN single point (10 atoms, 162 k-points): 9 s on 4 vCPUs (AMD EPYC).", "Together these used 1.7 vCPU-hours.", "Its runs, timed or not, include those on the perfect crystal, but not any shared ones behind its element's energy."]}}